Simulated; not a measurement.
{"formula": "SnAs2Se4", "space_group": "Cmcm", "property": "relaxed structure and formation energy", "method": {"name": "r²SCAN", "program": "dft", "known_error": "On compounds other than oxides and halides in our tests, it missed measured formation enthalpies by 0.06 eV per atom and volumes by 1.6% on average. Its competing phases and elements may have used any of our builds. Put on one zero, their energies agreed within 0.13 meV per atom in nine of ten, but about one magnetic run in fifty ended in another state."}, "notes": ["A learned potential took the relaxation's first steps, and DFT finished it. No distortion of lower symmetry was looked for, except any that an order of spins or orbitals brings, so the crystal may be unstable against one.", "The hull is built from a list of measured and predicted phases of these elements, in the same method. Most of those were relaxed by a learned potential and then loosely by DFT, which in a few left the potential's cell as it was.", "A label such as Se1 counts that element's sites, in the structure's order.", "Our list of phases has no other structure of this formula, so none was compared."], "caution": "Some of these results are doubtful; see the notes after them.", "values": {"formation_energy_eV_per_atom": -0.143, "energy_above_hull_meV_per_atom": 108, "cohesive_energy_eV_per_atom": 2.87, "band_gap_eV": 0.07, "gap_is_direct": false, "least_direct_gap_eV": 0.31, "density_g_per_cm3": 5.61, "volume_Å3_per_atom": 24.72, "magnetic_order": "none", "formation_energy_with_spin_orbit_eV_per_atom": -0.139, "band_gap_with_spin_orbit_eV": 0.0, "states_at_fermi_level_with_spin_orbit_per_eV_per_atom": 0.007, "dimensions_of_bonding": 3, "is_polar": false, "nearest_neighbours_Å": {"As–Se": 2.54, "Sn–Se": 2.69}, "neighbours": {"Sn": "8 Se (2 at 2.69, 4 at 3.45 and 2 at 3.54 Å, the nearest two 92° apart)", "As": "6 Se at 2.54 to 2.84 Å [AsSe₆ octahedron, uneven bonds, angles 84 to 94°]", "Se1": "4 As at 2.79 Å", "Se2": "2 Sn at 2.69 Å and 2 As at 2.84 Å", "Se3": "3 As (1 at 2.54 and 2 at 2.66 Å) and 2 Sn at 3.45 Å"}, "shortest_distances_of_other_pairs_Å": {"Sn–Sn": 3.89}, "lowest_mixture_of_other_formulas": [{"formula": "As4Se4", "space_group": "P2_1/c", "share_of_atoms": 0.571, "formation_energy_eV_per_atom": -0.12, "structure_is_from": "the Materials Project"}, {"formula": "SnSe2", "space_group": "P-3m1", "share_of_atoms": 0.429, "formation_energy_eV_per_atom": -0.426, "structure_is_from": "the Materials Project"}], "energy_above_that_mixture_meV_per_atom": 108}, "structure": {"cell": {"a": 3.886, "b": 12.966, "c": 13.737}, "sites": [["Sn", "4c", 0, 0.067, 0.25], ["As", "8f", 0, 0.3564, 0.0534], ["Se", "4a", 0, 0, 0], ["Se", "4c", 0, 0.4234, 0.25], ["Se", "8f", 0, 0.2691, 0.6122]], "relaxed_in": "r²SCAN", "before_relaxation": {"source": "a calculated one from the Alexandria database", "space_group": "Cmcm", "cell": {"a": 3.914, "b": 13.056, "c": 13.675}, "sites": [["Sn", "4c", 0, 0.0734, 0.25], ["As", "8f", 0, 0.3574, 0.0548], ["Se", "4a", 0, 0, 0], ["Se", "4c", 0, 0.4273, 0.25], ["Se", "8f", 0, 0.2681, 0.6142]]}}, "notes_on_the_results": {"notes": ["The values with spin–orbit coupling rest on a further run, with no atom moved. All the others leave it out. The states at the Fermi level that it has with the coupling are averaged over about 0.1 eV, and the mesh of k-points doesn't resolve so few.", "With a gap as narrow as this crystal's, r²SCAN can put the wrong valley lowest, as it does in Ge.", "Through its 8 Se, Sn shares faces with 2 Sn, edges with 10 As, and corners with 2 Sn and 4 As. Through its 6 Se, As shares edges with 5 Sn and 5 As, and corners with 2 Sn and 3 As (As–Se–As 144 to 180°).", "The formation energy is relative to grey Sn, black As (not its usual form) and trigonal Se.", "No moments survive from a start with parallel spins.", "The band gap is indirect, from a point near k = (0, 0.62, 0) to the zone-boundary point k = (0, 1, 0). At their nearest, the two edges' k-points lie 0.19 Å⁻¹ apart. The least direct gap lies at the zone-boundary point k = (0, 1, 0). Here k is in the reciprocal axes of the conventional cell.", "With spin–orbit coupling any gap is at most 0.05 eV.", "In r²SCAN, a gap as narrow as this crystal's is often half the real one, or less."]}, "run_times": {"relaxation_and_ground_state": ["The learned potential PET-MAD, first guess at the structure, which DFT may not use (14 atoms): 15 s on 4 vCPUs (AMD EPYC).", "r²SCAN single point, 5 runs (14 atoms): from 8 s (48 k-points, light settings) to 26 s (180 k-points) on 4 vCPUs (AMD EPYC), summing to 83 s.", "r²SCAN single point (14 atoms, 324 k-points): 13 s on 16 vCPUs (AMD EPYC).", "r²SCAN relaxation (14 atoms, 80 k-points, 8 steps): 20 s on 16 vCPUs (AMD EPYC).", "r²SCAN single point with band energies, 4 runs (14 atoms, 180 k-points): from 8 s (bands at 7 k-points) to 19 s (bands at 125 k-points) on 16 vCPUs (AMD EPYC), summing to 50 s.", "r²SCAN+SOC single point with band energies (14 atoms, 80 k-points, bands at 12 k-points): 22 s on 16 vCPUs (AMD EPYC).", "r²SCAN+SOC single point with density of states (14 atoms, 96 k-points, 768-point k-mesh for the density of states): 7.0 min on 16 vCPUs (AMD EPYC).", "Together these used 2.4 vCPU-hours."]}}